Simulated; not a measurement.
{"formula": "Na3Mg2NpSe6", "space_group": "C2/m", "property": "Mössbauer parameters", "of": {"nucleus": "237Np"}, "method": {"name": "r²SCAN", "program": "dft", "known_error": "In our tests its isomer shifts missed 6 measured ones by 6 mm/s on average, of a range of 92."}, "notes": ["The parameters are for atoms at rest. They are calculated with harder PAW data than usual. Velocities are for the γ ray of 59.54 keV. The coupling is eQVzz, for the ground level's tabulated quadrupole moment Q of +3886 mb (Stone, IAEA, INDC(NDS)-0833, 2021).", "The isomer shift is against NpAl₂, from the density at the nucleus by a straight line that is fitted to the measured shifts of 6 sites. So few sites, of which only one is in a metal, make the known error itself unsure. The one of Np(VI) was missed by 16 mm/s when it was left out of the fit. We haven't compared this nucleus's calculated couplings with measured ones.", "Spin–orbit coupling is left out, which can move the gradients at and beside Np. In our tests it moved some heavy elements' by next to nothing, and Bi's in Bi₂Se₃ by over half.", "The gradients are those of the magnetic state, whose order, uneven filling of the orbitals or slight distortion can give a site a gradient or an asymmetry that the structure's symmetry forbids.", "The remaining notes are on the crystal's structure and ground state.", "A partly filled 5f shell has several states in r²SCAN, and a calculation can end in one that is up to 0.1 eV per atom above the lowest, with another gap and another ranking of the magnetic orders.", "The ground state's moments on neptunium are the spins alone, without the orbital moments that spin–orbit coupling brings. The real moments on neptunium, and their order, may be quite different, or they may vanish.", "r²SCAN puts the filled 5f levels of neptunium too high and the empty ones too low, so the real gap may be much wider than r²SCAN's.", "r²SCAN can choose the wrong magnetic order, or give one to a crystal that really has none."], "structure": {"cell": {"a": 6.878, "b": 11.912, "c": 7.313, "beta": 108.26}, "sites": [["Na", "2a", 0, 0, 0], ["Na", "4g", 0, 0.3335, 0], ["Mg", "4h", 0, 0.1667, 0.5], ["Np", "2d", 0, 0.5, 0.5], ["Se", "4i", 0.2415, 0, 0.7228], ["Se", "8j", 0.2409, 0.3335, 0.7237]], "relaxed_in": "r²SCAN", "starting_structure": "a calculated one from the Alexandria database"}, "values": {"sites": {"Np": {"isomer_shift_mm_per_s": -14, "quadrupole_coupling_mm_per_s": null}}}, "ground_state": {"method": "r²SCAN", "program": "dft", "energy_above_hull_meV_per_atom": 32, "magnetic_order": "antiferromagnetic"}, "notes_on_the_results": {"notes": ["At Np the calculation gives a quadrupole coupling eQVzz of +15.07 mm/s, from Vzz = +7.70 at 55° to its shortest bond (to Se) and η = 0.10, with Vzz in 10²¹ V/m².", "No quadrupole coupling is given as a value, since the f shell may be partly filled, and this calculation can't be relied on for which of its orbitals are filled.", "No hyperfine field is given, since at Np it usually comes mostly from the 5f electrons' orbital moment, which needs spin–orbit coupling."]}, "run_times": {"this_property": ["r²SCAN single point with electric field gradients (24 atoms, 80 k-points, spin-polarised, 800 eV cutoff): 6.5 min on 16 vCPUs (Intel Xeon)."]}}